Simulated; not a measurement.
{"formula": "CsRbTiO3", "space_group": "C2/c", "property": "orbital make-up of the electronic states", "method": {"name": "r²SCAN, with Löwdin's projections of the states", "program": "our DFT code", "known_error": "In our tests on 61 crystals, our DFT code and VASP agreed within 0.05 eV on a centre and 1 point on a share nine times in ten, but another choice of orbitals often changes a share by 10 to 60% of itself, and typically moves a centre by 0.1 eV, or by 0.3 for an early metal's d and 0.7 for a metal's p."}, "notes": ["Our DFT code projects the states on free atoms' orbitals, made orthogonal by Löwdin's method, and our own script averages over energy, so counts and shares are approximate.", "A shell's centre is the mean energy of the middle 80% of its filled states, over all its element's atoms, and its marks are the means around their 10% and 90% points. Its count includes its share of the bonds, so a formally empty shell has one too.", "What a shell has below the lowest energy that is counted, as in the 2s bands of N, O and F, is left out, so its count can be short.", "Energies are from the valence-band top, and states are counted down to −12 eV, or −17 for Cs 5p and Rb 4p. A shell may have gaps between its marks, so its centre is a mean and needn't be a level. Weight in a distant band can pull a mark far out, and the centre too.", "The shares of the highest filled and the lowest empty state are means over any states that are degenerate with them. Those within 0.3 eV can differ, since a flatter band nearby can outweigh that state.", "The rest of the states lies in shells that aren't named, such as most elements' outer s, or in no orbital, as between the atoms. Most metals' empty p shells aren't projected on, so their neighbours' counts and shares take in part of that weight.", "The empty d shell of Cs isn't projected on, so the other atoms' shares take in part of that weight.", "These states are calculated without spin–orbit coupling, which would split Cs 5p and Rb 4p.", "The remaining notes are on the crystal's structure and ground state.", "In a wide-gap oxide of Ti, V, Nb, Ta, Mo or W, the gap in r²SCAN is typically 0 to 15% below the measured edge of absorption, by our tests."], "structure": {"cell": {"a": 6.567, "b": 12.661, "c": 5.633, "beta": 98.13}, "sites": [["Cs", "4e", 0, 0.2451, 0.25], ["Rb", "4e", 0, 0.588, 0.25], ["Ti", "4e", 0, 0.9557, 0.25], ["O", "4e", 0, 0.8154, 0.25], ["O", "8f", 0.1857, 0.023, 0.494]], "relaxed_in": "r²SCAN", "starting_structure": "a calculated one from the Alexandria database"}, "values": {"filled_shells": {"Cs 5p": {"electrons_per_atom": 5.9, "centre_eV": -7.54, "lower_mark_eV": -8.0, "upper_mark_eV": -7.2}, "Rb 4p": {"electrons_per_atom": 6.0, "centre_eV": -9.69, "lower_mark_eV": -10.1, "upper_mark_eV": -9.2}, "Ti 3d": {"electrons_per_atom": 2.1, "centre_eV": -2.27, "lower_mark_eV": -2.9, "upper_mark_eV": -1.3}, "O 2p": {"electrons_per_atom": 5.1, "centre_eV": -1.52, "lower_mark_eV": -2.8, "upper_mark_eV": -0.3}}, "shares_within_0.3_eV_of_the_valence_band_top_percent": {"O 2p": 95, "Ti 3d": 1, "the rest": 4}, "shares_within_0.3_eV_of_the_conduction_band_bottom_percent": {"Ti 3d": 81, "O 2p": 12, "the rest": 7}, "shares_of_the_highest_filled_state_percent": {"O 2p": 97, "the rest": 3}, "shares_of_the_lowest_empty_state_percent": {"Ti 3d": 75, "O 2p": 14, "the rest": 11}}, "ground_state": {"method": "r²SCAN", "program": "our DFT code", "energy_above_hull_meV_per_atom": 43, "magnetic_order": "none"}, "notes_on_the_results": {"notes": ["The highest energy at which Cs 5p holds most of the states is −7.02 eV, and the next band begins 3.90 eV above that. The highest energy at which Rb 4p holds most of the states is −9.47 eV, and the next band begins 1.40 eV above that."]}, "run_times": {"this_property": ["Our DFT code, r²SCAN single point with density of states (12 atoms, 5×5×5 k-mesh, 10×10×10 k-mesh for the density of states): 16 s on 16 vCPUs (AMD EPYC)."]}}